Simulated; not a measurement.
{"formula": "Ca3Sn2O7", "space_group": "Cmcm", "property": "effective masses", "method": {"name": "r²SCAN without spin–orbit coupling or phonons, as the bare bands' conductivity masses, averaged over each edge's carriers at 300 K", "program": "The DFT code and BoltzTraP2 26.3.1", "known_error": "In our tests against HSE06 with spin–orbit coupling, r²SCAN's mean masses were 8% off for the electrons of 12 semiconductors and 13% off for the holes of nine, which were mostly too light."}, "notes": ["A carrier's mass is the harmonic mean over directions.", "The distance to the next band is the least at one k-point, among the states within 0.1 eV of the edge.", "The remaining notes are on the crystal's structure and ground state.", "The gap in r²SCAN is typically 20 to 30% too narrow, by our tests."], "values": {"electron_mass_mₑ": 0.45, "electron_masses_by_direction_mₑ": {"along c": 0.37, "along b": 0.44, "along a": 0.58}, "electron_density_of_states_mass_mₑ": 0.44, "effective_density_of_conduction_states_at_300_K_per_cm3": 7.4e+18, "conduction_bottom_at": "Γ", "distance_to_the_next_conduction_band_eV": 1.47, "hole_mass_mₑ": 2.9, "hole_masses_by_direction_mₑ": {"along c": 1.2, "along b": 5.1, "along a": 42}, "hole_density_of_states_mass_mₑ": 4.4, "effective_density_of_valence_states_at_300_K_per_cm3": 2.3e+20, "valence_top_at": "Γ", "distance_to_the_next_valence_band_eV": 0.02}, "structure": {"cell": {"a": 19.688, "b": 5.682, "c": 5.629}, "sites": [["Ca", "4c", 0, 0.2271, 0.25], ["Ca", "8g", 0.1911, 0.2401, 0.25], ["Sn", "8g", 0.1005, 0.7465, 0.25], ["O", "4c", 0, 0.6396, 0.25], ["O", "8e", 0.0765, 0, 0], ["O", "8e", 0.3753, 0, 0], ["O", "8g", 0.2002, 0.8415, 0.25]], "relaxed_in": "r²SCAN", "starting_structure": "a guess, made by putting other elements into another crystal's structure, and relaxing or resizing it with learned potentials"}, "ground_state": {"method": "r²SCAN", "program": "dft", "energy_above_hull_meV_per_atom": 58, "magnetic_order": "none"}, "notes_on_the_results": {"notes": ["The remaining notes are on the crystal's structure and ground state.", "Another structure of this formula, one from the Materials Project in space group Cmc2_1, lies 33 meV per atom below the crystal."]}, "run_times": {"this_property": ["r²SCAN single point with band energies, 5 runs (24 atoms, 32 k-points): from 11 s (bands at 44 k-points) to 49 s (bands at 320 k-points) on 16 vCPUs (AMD EPYC), summing to 2.2 min.", "r²SCAN single point with band energies, 2 runs (24 atoms, 32 k-points): 13 s (bands at 1 k-point) and 16 s (bands at 4 k-points) on 4 vCPUs (AMD EPYC).", "BoltzTraP2, band interpolation and Boltzmann transport (24 atoms, 10 bands, 297 irreducible k-points): 22 s on 4 vCPUs (AMD EPYC).", "Together these used 39 vCPU-minutes."]}}